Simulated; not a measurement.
{"formula": "Ta2FePd", "space_group": "P4/mmm", "property": "electric field gradients and quadrupole couplings", "method": {"name": "r²SCAN", "program": "our DFT code", "known_error": "In our tests on 74 crystals, none a known magnet or with a U, 83 quadrupole couplings lay typically 10% from the measured ones, but small ones can be far off, and in four salts with nearly degenerate d orbitals Fe's Mössbauer splittings were mostly 1.6 to 3 times too large."}, "notes": ["The gradients are for atoms at rest. Vzz is the tensor's principal value of largest size. A coupling is the size of eQVzz/h, for the isotope's tabulated quadrupole moment Q (Stone, IAEA, INDC(NDS)-0833, 2021).", "Spin–orbit coupling is left out, which can move the gradients at and beside Ta. In our tests it moved some heavy elements' by next to nothing, and Bi's in Bi₂Se₃ by over half.", "The gradient at Pd is what is left of large parts that cancel. In our repeats of gradients over 0.3 × 10²¹ V/m² that passed our other checks, our DFT code's and VASP's sizes differed by over a quarter at 3 of 36 sites of Pd and 12 of 55 of Pt.", "The gradients are those of the magnetic state, whose order, uneven filling of the orbitals or slight distortion can give a site a gradient or an asymmetry that the structure's symmetry forbids. Where it makes a site's atoms differ, the largest is given. An NQR line leaves out the hyperfine field of that order, which would split it.", "The remaining notes are on the crystal's structure and ground state.", "r²SCAN puts the magnetic metals Cr, Fe and Co too low in energy beside many of their compounds, so one that has been made can seem unstable, most of all where that element is among its competing phases.", "r²SCAN can give a metal moments that are too large, or that the real one lacks, and can choose the wrong order."], "caution": "Some of these results are doubtful; see the notes after them.", "values": {"sites": {"Ta": {"Vzz_1e21_V_per_m2": 1.45, "asymmetry": 0.0, "isotope": "181Ta", "quadrupole_coupling_size_MHz": 111, "highest_NQR_line_MHz": 23.8}, "Fe": {"Vzz_1e21_V_per_m2": -0.57, "asymmetry": 0.0}, "Pd": {"Vzz_1e21_V_per_m2": -2.49, "asymmetry": 0.0, "Vzz_axis": "along c", "isotope": "105Pd", "quadrupole_coupling_size_MHz": 39.8, "highest_NQR_line_MHz": 11.9}}}, "structure": {"cell": {"a": 2.885, "c": 7.339}, "sites": [["Ta", "2g", 0, 0, 0.2244], ["Fe", "1c", 0.5, 0.5, 0], ["Pd", "1d", 0.5, 0.5, 0.5]], "relaxed_in": "r²SCAN", "starting_structure": "a calculated one from the Alexandria database"}, "ground_state": {"method": "r²SCAN", "program": "our DFT code", "energy_above_hull_meV_per_atom": 120, "magnetic_order": "ferromagnetic", "kind_of_order_is_decided_in_this_method": false}, "notes_on_the_results": {"notes": ["By Löwdin's projections, Pd's d orbitals hold 9.21 electrons, and dxy + dx²−y² − (dxz + dyz)/2 − dz² is +0.01, with z along the axis of Vzz. These counts move charge from anions to cations, so they compare only between sites with like neighbours, and to about 0.03 electron. A positive imbalance makes Vzz more positive, but uneven p orbitals, which aren't counted, often outweigh it.", "At Ta and Fe, a coarser mesh of k-points may change the gradient by up to a quarter, or by 0.04 × 10²¹ V/m² where it is small.", "The remaining notes are on the crystal's structure and ground state.", "The magnetic order is undecided, since the lowest states are too close to rank with confidence."]}, "run_times": {"this_property": ["Our DFT code, r²SCAN single point with electric field gradients, 2 runs (4 atoms, spin-polarised): 48 s (6,272 k-points) and 2.0 min (16,038 k-points) on 16 vCPUs (AMD EPYC).", "Our DFT code, r²SCAN single point (4 atoms, 3,456 k-points, spin-polarised): 2.0 min on 4 vCPUs (AMD EPYC).", "Together these used 53 vCPU-minutes."]}}